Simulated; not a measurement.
{"material": "A free film of antipolar orthorhombic (Pbca) HfO2 with (211) faces, 5 layers of cations thick, at its crystal's own lattice, with 8 × (H2O taken up) on each face of the cell", "series": ["A free film of antipolar orthorhombic (Pbca) HfO2 with (211) faces, 5 layers of cations thick, at its crystal's own lattice, with both faces ended alike. What changes is the ending.", "A free film of antipolar orthorhombic (Pbca) HfO2 with (211) faces, 5 layers of cations thick, at its crystal's own lattice, with n × (H2O taken up) on each face of the cell. What changes is the number n.", "A free film of a compound in the phase antipolar orthorhombic (Pbca) with (211) faces, 5 layers of cations thick, at its crystal's own lattice, with 8 × (H2O taken up) on each face of the cell. What changes is the compound."], "method": "Plane-wave PAW DFT in VASP 6.6.1, with static nuclei and a 600 eV cutoff, on a neutral periodic film of Hf40O96H32 with 14 Å of vacuum and a dipole correction. It was cut from the crystal's r²SCAN+rVV10 structure (indexed on a cell of 9.976, 5.215 and 5.042 Å at 90.0°, 90.0° and 90.0°), with a face of 7.254 × 12.335 Å at 88.9°. Energies are on a 1×1 k-mesh that is shifted off Γ. There is no vibrational energy, substrate or electrode. The learned potential PET-MAD, with an electrostatic term of ours, relaxed 469 arrangements of a face on 1 cut of the crystal, with the inside held, and then 48 whole films. It also relaxed 13 starts made from the forms that like films take at another thickness or strain, in a smaller cell or in a like compound. With steps from PET-MAD, r²SCAN+rVV10 relaxed 6 structures, and this is the lowest that keeps the phase. The others ended +0.12, +0.12, +0.17, +0.17 and +0.23 eV from it. No larger cell was searched, and no other phase unless this film or a like one fell into it. Every atom was free, with no symmetry. The other functionals' values are single points on that structure and on its crystal's. By our own marks, a film keeps its phase if at most a twentieth of its middle layers' bonds break, as few are new, and as vectors they lie within 0.35 Å of the crystal's on average. A bond that moves by over 1.2 Å counts as broken.", "known_errors": ["r²SCAN+rVV10's adsorption energies of water, with no vibrations, against 10 heats measured on oxides' powders: 39% off on average (our mark is 25%), and 10 are too large in size; the changes between them are 59% off (mark 50%), and 26 of 33 go the right way. This missed our marks.", "r²SCAN+rVV10's adsorption energies of water and ammonia, with no vibrations, against 6 from thermal desorption off single faces of TiO2 and MgO: 24% off on average (our mark is 25%), and 5 are too large in size; the changes between them are 40% off (mark 50%), and 6 of 6 go the right way. This met our marks.", "r²SCAN+rVV10's surface energies with water, against 7 measured on powders: 62% off on average (our mark is 25%), and 0 are too large in size; the changes between them are 92% off (mark 50%), and 13 of 17 go the right way. This missed our marks.", "The crystals' ionisation energies in HSE06, one-shot or self-consistent, against 9 from photoemission on oxides and GaN: 7% off on average (our mark is 10%), and 3 are too large in size; the changes between them are 71% off (mark 50%), and 24 of 27 go the right way. This missed our marks.", "A search with twice the effort, from another seed, found a lower form, by over 0.02 J/m², in 3 of 34 films with an ending or moved ions that keep their phase. The largest gain was 0.09 J/m², or 8% of their mean surface energy.", "The records give the forms so found, but a film with no such start may have missed as much.", "With hydrogen on the faces, the levels depend on which of several nearly tied arrangements is lowest. In 33 of our first 94 watered films with several forms, those within 0.1 eV of each other differed by over 0.5 eV in the vacuum's step, and by up to 1.9 eV, or 30% of an ionisation energy.", "In PBEsol, Quantum ESPRESSO's energies for each area differ from VASP's by 1.1% on average, in 82 of our bare films.", "On average over the 348 of our bare HfO2 films that had both, one-shot HSE06 differs from self-consistent HSE06 by 0.3% in the energy for each area, +0.05 eV (+0.6%) in the ionisation energy and +0.13 eV (+2.5%) in the gap.", "Another code, our DFT code, with its own PAW files, puts the polar, antipolar and tetragonal crystals' r²SCAN+rVV10 energies over the monoclinic's within 2.1 meV per cation of VASP's, and within 3.5%."], "doubts": ["Some of these results are doubtful; see the notes after them."], "thickness_at_the_crystal's_density_nm": 1.47, "r²SCAN+rVV10_phase": "Of the 106 bonds that its middle has as cut, it has broken 0, and it has made 0 new. As vectors they lie 0.02 Å from the crystal's. The coordination there is 6.9. So it keeps its phase.", "energies": {"about": "The film's energy over that of its crystal and the gases, for the area of its two faces, so it's their mean. The cell takes up 16 H2O, as free molecules at 0 K.", "surface_energy_J_per_m2": {"r²SCAN+rVV10": -0.253, "r²SCAN": -0.292, "PBEsol": -0.382, "LDA": -0.72}, "the_compound's_usual_phase": "monoclinic (P2₁/c)", "the_film's_energy_over_that_phase's_crystal_and_the_gases_meV_per_cation": {"r²SCAN+rVV10": -46.6, "r²SCAN": -37.4, "PBEsol": -64.3, "LDA": -172.1}, "its_own_crystal's_part_of_that_meV_per_cation": {"r²SCAN+rVV10": 24.0, "r²SCAN": 44.1, "PBEsol": 42.3, "LDA": 28.9}, "coverage": "8.94 × (H2O taken up) per nm²", "energy_of_the_change_from_the_bare_film_eV": {"for": "each (H2O taken up)", "r²SCAN+rVV10": -1.32, "r²SCAN": -1.165, "PBEsol": -1.173, "LDA": -1.583, "methods_agree_on_the_sign": "yes"}}, "r²SCAN+rVV10_stress": {"about": "The film's stress beyond its crystal's, as the mean of its two faces. It's positive where a face would shrink, and x is along the cell's first axis.", "surface_stress_N_per_m": {"xx": 0.76, "yy": 0.21, "xy": 0.06}}, "levels_eV": {"the_top's_vacuum_over_the_bottom's": {"r²SCAN+rVV10": -0.01, "r²SCAN": -0.01, "PBEsol": -0.01, "LDA": -0.01}}, "r²SCAN+rVV10_structure": {"about": "Coordinations are Hoppe's effective ones, with their weighted bond lengths. An anion's charge is Bader's, with its hydrogens'. A face's anions are those down to 1.2 Å under its outer layer of cations.", "space_group_within_0.05_A": "P-1", "its_cut_leaves_two_like_faces": true, "the_crystal": {"coordination": 6.9, "bond_A": 2.132, "bader_charge_e": 2.66, "anions": ["8 O on 3 cations at 2.10 Å, -1.33 e", "8 O on 4 cations at 2.17 Å, -1.34 e"]}, "layers_of_cations_from_the_top": {"coordination": [6.8, 6.8, 6.9, 6.8, 6.8], "bond_A": [2.135, 2.133, 2.133, 2.133, 2.135], "bader_charge_e": [2.66, 2.66, 2.66, 2.66, 2.66]}, "spacings_between_them_A": [2.931, 2.934, 2.934, 2.931], "their_changes_from_the_crystal's_percent": [-0.1, 0.1, 0.1, -0.1], "each_face's_anions_and_any_foreign_ones_inside": {"top": ["8 O on 3 cations at 2.12 Å, -1.32 e", "4 O on 4 cations at 2.15 Å, -1.33 e", "3 OH on 1 cation at 2.14 Å, -0.69 e", "3 OH on 2 cations at 2.17 Å, -0.69 e", "1 OH2 on 0 cations, -0.02 e", "4 OH2 on 1 cation at 2.30 Å, +0.00 e"], "bottom": ["8 O on 3 cations at 2.12 Å, -1.32 e", "4 O on 4 cations at 2.15 Å, -1.33 e", "3 OH on 1 cation at 2.14 Å, -0.69 e", "3 OH on 2 cations at 2.17 Å, -0.69 e", "1 OH2 on 0 cations, -0.02 e", "4 OH2 on 1 cation at 2.30 Å, +0.00 e"]}, "cell_A": [[7.254, 0.0, 0.0], [0.246, 12.332, 0.0], [0.0, 0.0, 34.7]], "fractional_positions": {"H": "0.1510 0.2423 0.7983; 0.1485 0.1937 0.7549; 0.3600 0.3249 0.7505; 0.0288 0.3500 0.7487; 0.1086 0.8107 0.7484; 0.1876 0.0420 0.7393; 0.9294 0.7458 0.7392; 0.9105 0.5745 0.7382; 0.2758 0.6029 0.7368; 0.3847 0.4432 0.7353; 0.6414 0.8817 0.7330; 0.0847 0.4574 0.7278; 0.5216 0.1504 0.7277; 0.5042 0.9788 0.7257; 0.6904 0.4700 0.7199; 0.9481 0.0368 0.7145; 0.2275 0.7274 0.2855; 0.4854 0.2942 0.2801; 0.6715 0.7857 0.2743; 0.6540 0.6140 0.2723; 0.0907 0.3070 0.2722; 0.5345 0.8829 0.2670; 0.7909 0.3211 0.2647; 0.9001 0.1613 0.2632; 0.2647 0.1899 0.2619; 0.2460 0.0185 0.2608; 0.9879 0.7223 0.2607; 0.0670 0.9535 0.2516; 0.1466 0.4144 0.2514; 0.8155 0.4394 0.2495; 0.0267 0.5707 0.2451; 0.0236 0.5220 0.2017", "O": "0.1705 0.2621 0.7719; 0.9807 0.8232 0.7417; 0.4517 0.3711 0.7380; 0.9813 0.4054 0.7303; 0.5111 0.8978 0.7293; 0.1253 0.1044 0.7283; 0.8615 0.6378 0.7254; 0.2594 0.5421 0.7199; 0.4955 0.0968 0.7083; 0.8608 0.9964 0.6978; 0.7354 0.2577 0.6944; 0.6457 0.4836 0.6942; 0.2295 0.7549 0.6906; 0.2285 0.2857 0.6859; 0.7319 0.7888 0.6817; 0.2384 0.9543 0.6766; 0.9946 0.5039 0.6624; 0.4898 0.6681 0.6533; 0.9788 0.1655 0.6515; 0.9881 0.7018 0.6437; 0.4732 0.1962 0.6435; 0.5999 0.9670 0.6425; 0.3651 0.4599 0.6416; 0.7314 0.3601 0.6319; 0.9775 0.9175 0.6210; 0.0994 0.3219 0.6123; 0.3570 0.8221 0.6122; 0.2326 0.0859 0.6103; 0.7229 0.5814 0.6086; 0.7317 0.1183 0.6025; 0.2237 0.6109 0.6007; 0.7248 0.7792 0.5911; 0.4731 0.3303 0.5773; 0.9779 0.4992 0.5684; 0.4666 0.9944 0.5664; 0.4781 0.5280 0.5605; 0.9628 0.0246 0.5592; 0.0954 0.7891 0.5568; 0.8490 0.2880 0.5553; 0.2201 0.1911 0.5486; 0.4663 0.7451 0.5355; 0.8393 0.6494 0.5280; 0.5932 0.1483 0.5277; 0.7228 0.9118 0.5262; 0.2090 0.4084 0.5247; 0.2198 0.9431 0.5185; 0.7107 0.4383 0.5158; 0.2117 0.6068 0.5073; 0.9639 0.1575 0.4927; 0.4650 0.3260 0.4842; 0.9558 0.8212 0.4815; 0.9666 0.3560 0.4753; 0.4529 0.8525 0.4738; 0.5824 0.6160 0.4723; 0.3362 0.1150 0.4720; 0.7093 0.0193 0.4645; 0.9556 0.5733 0.4514; 0.3267 0.4763 0.4447; 0.0802 0.9752 0.4432; 0.2129 0.7398 0.4408; 0.6975 0.2364 0.4395; 0.7090 0.7699 0.4336; 0.1978 0.2651 0.4316; 0.7026 0.4341 0.4227; 0.4509 0.9852 0.4089; 0.9519 0.1534 0.3993; 0.4439 0.6461 0.3975; 0.4528 0.1829 0.3914; 0.9430 0.6785 0.3897; 0.8186 0.9422 0.3878; 0.0764 0.4424 0.3877; 0.1982 0.8468 0.3790; 0.4443 0.4042 0.3681; 0.8106 0.3044 0.3584; 0.5757 0.7973 0.3575; 0.7024 0.5681 0.3565; 0.1876 0.0625 0.3564; 0.1969 0.5988 0.3485; 0.6859 0.0962 0.3467; 0.1811 0.2605 0.3377; 0.9373 0.8100 0.3234; 0.4438 0.9755 0.3183; 0.9471 0.4786 0.3141; 0.9462 0.0094 0.3094; 0.5300 0.2806 0.3058; 0.4402 0.5066 0.3057; 0.3148 0.7678 0.3022; 0.6801 0.6677 0.2917; 0.9161 0.2221 0.2802; 0.3136 0.1266 0.2747; 0.0502 0.6598 0.2717; 0.6648 0.8667 0.2707; 0.1941 0.3589 0.2697; 0.7239 0.3932 0.2620; 0.1949 0.9411 0.2583; 0.0045 0.5022 0.2281", "Hf": "0.0007 0.8529 0.6752; 0.4965 0.3454 0.6737; 0.2454 0.1199 0.6705; 0.7608 0.6235 0.6690; 0.9608 0.3400 0.6686; 0.4605 0.8386 0.6681; 0.7169 0.1096 0.6639; 0.2196 0.6052 0.6631; 0.4925 0.6801 0.5892; 0.9947 0.1806 0.5884; 0.7381 0.9433 0.5873; 0.2447 0.4406 0.5862; 0.9551 0.6683 0.5829; 0.4579 0.1665 0.5823; 0.2029 0.9311 0.5807; 0.7097 0.4288 0.5796; 0.9791 0.5071 0.5052; 0.4837 0.0056 0.5043; 0.2288 0.7708 0.5014; 0.7329 0.2688 0.5005; 0.4428 0.4955 0.4995; 0.9468 0.9935 0.4986; 0.6920 0.7587 0.4957; 0.1965 0.2573 0.4948; 0.4660 0.3355 0.4204; 0.9727 0.8332 0.4193; 0.7177 0.5979 0.4177; 0.2206 0.0961 0.4172; 0.9310 0.3238 0.4138; 0.4375 0.8211 0.4127; 0.1809 0.5837 0.4116; 0.6831 0.0842 0.4108; 0.9561 0.1590 0.3369; 0.4587 0.6548 0.3361; 0.7151 0.9257 0.3319; 0.2148 0.4243 0.3314; 0.4148 0.1408 0.3310; 0.9302 0.6444 0.3295; 0.6791 0.4189 0.3263; 0.1749 0.9114 0.3248"}}, "notes_on_the_results": {"doubts": ["Some of its molecules are on no cation, and can turn at little cost, so its levels and the vacuum's step are those of just one of many nearly tied arrangements."]}, "run_times": ["a crystal's r²SCAN+rVV10 relaxation in VASP, with steps from PET-MAD, 2 runs (12 to 24 atoms): 473 to 482 s each on 16 vCPUs (AMD EPYC).", "a search of the faces with the learned potential PET-MAD, 5 runs (120 to 168 atoms): 465 to 1,667 s each on 16 vCPUs (AMD EPYC).", "a film's r²SCAN+rVV10 relaxation in VASP, with steps from PET-MAD, 12 runs (120 to 168 atoms): 995 to 5,475 s each on 32 vCPUs (AMD EPYC, Intel Xeon).", "relaxations with the learned potential PET-MAD, 5 runs (120 to 168 atoms): 108 to 209 s each on 8 vCPUs (AMD EPYC, Intel Xeon).", "a film's single points in VASP, in r²SCAN+rVV10, r²SCAN, PBEsol and the LDA, with Bader's charges by critic2, 2 runs (120 to 168 atoms): 1,932 to 3,746 s each on 32 vCPUs (AMD EPYC, Intel Xeon).", "a crystal's single points in VASP, in r²SCAN+rVV10, r²SCAN, PBEsol and the LDA, with Bader's charges by critic2 (24 atoms): 330 s on 8 vCPUs (AMD EPYC).", "a crystal's single points in VASP, in r²SCAN+rVV10, r²SCAN, PBEsol and the LDA, with Bader's charges by critic2, 2 runs (12 to 24 atoms): 176 to 325 s each on 16 vCPUs (AMD EPYC).", "a film's one-shot HSE06 single point in VASP, after one in r²SCAN+rVV10 (120 atoms): 5,178 s on 32 vCPUs (AMD EPYC).", "a crystal's one-shot HSE06 single point in VASP, after one in r²SCAN+rVV10, 2 runs (24 atoms): 238 to 517 s each on 16 vCPUs (AMD EPYC, Intel Xeon).", "a molecule's r²SCAN+rVV10 relaxation in VASP, and its single points in the other functionals (3 atoms): 457 s on 16 vCPUs (AMD EPYC).", "a crystal's one-shot HSE06 single point in VASP, after one in r²SCAN+rVV10 (12 atoms): 135 s on 8 vCPUs (AMD EPYC)."]}